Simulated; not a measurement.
{"formula": "NiRh2S4", "space_group": "Fd-3m", "property": "shifts of the vibrations at Γ with pressure", "method": {"name": "harmonic modes at Γ, from force constants by displacements in r²SCAN, in cells with 2% less and more volume, with the shape and atoms relaxed, in the same magnetic order", "program": "The DFT code, with our own scripts for the modes and their slopes", "known_error": "In our only test on a metal, Sb, the slope was nearly twice the measured one, while in 14 insulators without moments, half of 62 measured slopes, all under 10 cm⁻¹ per GPa, were met within 0.4."}, "notes": ["A Grüneisen parameter is −d ln ν/d ln V, and a slope is that times the frequency over the bulk modulus, both at zero pressure and 0 K.", "In our tests, two codes' Grüneisen parameters differed by up to 0.15 for lines above 170 cm⁻¹, and mostly by up to 0.4 for those from 90 to 150, and none under 90 was compared. For a line near 90 cm⁻¹ that pressure softens fast, they were −5.9 and −4.4.", "In our tests on 20 non-magnetic metals in r²SCAN, 1.5 times the k-points along each axis changed the highest line's Grüneisen parameter by 3% or less in 18, and by 10 and 14% in the other two.", "The magnetic order lowers the symmetry, and so splits some lines. Their means are given.", "The k-points can move a metal's low modes far: in our tests a denser mesh raised one by half in one metal, and made a large imaginary one real in another.", "The remaining notes are on the crystal's structure and ground state.", "Without a U, r²SCAN can turn an insulating sulfide or selenide with moments into a metal, as r²SCAN did GaV₄S₈ in our tests, though most such metals had no gap in HSE06 either."], "caution": "Some of these results are doubtful; see the notes after them.", "structure": {"origin_choice": 2, "cell": {"a": 9.682}, "sites": [["Ni", "8a", 0.125, 0.125, 0.125], ["Rh", "16d", 0.5, 0.5, 0.5], ["S", "32e", 0.2554, 0.2554, 0.2554]], "relaxed_in": "r²SCAN", "starting_structure": "a calculated one from the Materials Project"}, "values": {"highest_mode_slope_cm-1_per_GPa": 10.9, "highest_mode_gruneisen_parameter": 2.9, "least_gruneisen_parameter_of_modes_from_50_cm-1": null, "modes": [{"frequency_cm-1": 117, "symmetry": "T1u", "allowed_in": "infrared", "gruneisen_parameter": -3.1, "slope_cm-1_per_GPa": -3.7, "kinetic_energy_and_motion": "Rh 67%, S 20%"}, {"frequency_cm-1": 135, "symmetry": "T2u", "allowed_in": "neither Raman nor infrared", "gruneisen_parameter": 0.3, "slope_cm-1_per_GPa": 0.4, "kinetic_energy_and_motion": "Rh 85%"}, {"frequency_cm-1": 159, "symmetry": "T2g", "allowed_in": "Raman", "gruneisen_parameter": 2.0, "slope_cm-1_per_GPa": 3.2, "kinetic_energy_and_motion": "Ni 84%, S 16%"}, {"frequency_cm-1": 176, "symmetry": "Eu", "allowed_in": "neither Raman nor infrared", "gruneisen_parameter": 0.49, "slope_cm-1_per_GPa": 0.9, "kinetic_energy_and_motion": "Rh 92%"}, {"frequency_cm-1": 179, "symmetry": "A2u", "allowed_in": "neither Raman nor infrared", "gruneisen_parameter": null, "slope_cm-1_per_GPa": null, "kinetic_energy_and_motion": "Rh 94%"}, {"frequency_cm-1": 195, "symmetry": "T1u", "allowed_in": "infrared", "gruneisen_parameter": 0.76, "slope_cm-1_per_GPa": 1.5, "kinetic_energy_and_motion": "Ni 49%, Rh 44%"}, {"frequency_cm-1": 262, "symmetry": "Eg", "allowed_in": "Raman", "gruneisen_parameter": 0.55, "slope_cm-1_per_GPa": 1.4, "kinetic_energy_and_motion": "S 100%"}, {"frequency_cm-1": 272, "symmetry": "Eu", "allowed_in": "neither Raman nor infrared", "gruneisen_parameter": 4.35, "slope_cm-1_per_GPa": 12.0, "kinetic_energy_and_motion": "S 92%"}, {"frequency_cm-1": 274, "symmetry": "T1g", "allowed_in": "neither Raman nor infrared", "gruneisen_parameter": 0.78, "slope_cm-1_per_GPa": 2.2, "kinetic_energy_and_motion": "S 100%"}, {"frequency_cm-1": 289, "symmetry": "T2u", "allowed_in": "neither Raman nor infrared", "gruneisen_parameter": 0.63, "slope_cm-1_per_GPa": 1.9, "kinetic_energy_and_motion": "S 85%"}, {"frequency_cm-1": 295, "symmetry": "T1u", "allowed_in": "infrared", "gruneisen_parameter": 2.34, "slope_cm-1_per_GPa": 7.0, "kinetic_energy_and_motion": "S 60%, Rh 22%, Ni 18%"}, {"frequency_cm-1": 324, "symmetry": "T2g", "allowed_in": "Raman", "gruneisen_parameter": 1.99, "slope_cm-1_per_GPa": 6.5, "kinetic_energy_and_motion": "S 85%; stretches Ni–S"}, {"frequency_cm-1": 335, "symmetry": "T1u", "allowed_in": "infrared", "gruneisen_parameter": 1.98, "slope_cm-1_per_GPa": 6.7, "kinetic_energy_and_motion": "S 81%; stretches Ni–S"}, {"frequency_cm-1": 359, "symmetry": "A1g", "allowed_in": "Raman", "gruneisen_parameter": 1.81, "slope_cm-1_per_GPa": 6.5, "kinetic_energy_and_motion": "S 100%; stretches Ni–S"}, {"frequency_cm-1": 364, "symmetry": "T2g", "allowed_in": "Raman", "gruneisen_parameter": 1.87, "slope_cm-1_per_GPa": 6.9, "kinetic_energy_and_motion": "S 99%"}, {"frequency_cm-1": 370, "symmetry": "A2u", "allowed_in": "neither Raman nor infrared", "gruneisen_parameter": 2.9, "slope_cm-1_per_GPa": 10.9, "kinetic_energy_and_motion": "S 94%; stretches Ni–S"}], "bulk_modulus_GPa": 99}, "ground_state": {"method": "r²SCAN", "program": "dft", "energy_above_hull_meV_per_atom": 0, "magnetic_order": "antiferromagnetic"}, "notes_on_the_results": {"notes": ["The line at 179 cm⁻¹ moves too unevenly on the two sides to have a single slope. Squeezing and stretching give Grüneisen parameters of −1.26 and −3.39. Any other figure for such a line is the mean of the two sides', and counts as no value.", "If it's really a metal, free electrons largely hide the infrared lines.", "A separate calculation of its harmonic spectrum, by frozen waves, found no imaginary mode at its own wavevectors.", "The remaining notes are on the crystal's structure and ground state.", "Only some starts reach its moments, and DFT often gives such a metal moments that the real one lacks, so this one's may not be real."]}, "run_times": {"this_property": ["r²SCAN relaxation in a fixed cell, 6 runs (28 atoms, 242 k-points, spin-polarised): from 52 s to 3.0 min (both of those: 2 steps) on 16 vCPUs (AMD EPYC), summing to 10 min.", "r²SCAN finite-difference Γ-point phonons with their ground state, 3 runs (28 atoms, 242 k-points, spin-polarised): 97 min to 3.7 h each on 16 vCPUs (AMD EPYC), summing to 7.0 h.", "Together these used 115 vCPU-hours."]}}